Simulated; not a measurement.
{"series": "the Al 2p line of Al that is bonded to seven Ti and one O at an interface, from that of the Ti3AlC electrode there, by the stack", "what_changes": "the stack, and the atom's own place and strain", "about": "These values are gathered from the members' own records, and the series may have further members that aren't given here. A pair of members is compared in the methods that have both. The methods disagree on it if two put it in opposite orders, each by more than any stated margin, and it's otherwise too close to tell if one is within that margin. Signs are counted likewise. A percentage is null where the mean size is within the margin. Agreement between methods doesn't show that they're right.", "quantities": [{"quantity": "its shift, in eV", "methods_and_checks": ["XPS binding energies by ΔSCF in VASP 6.6.1, with plane waves to 420 eV and PAW potentials, in the meta-GGA r²SCAN, the meta-GGA LAK and the GGA PBEsol, each self-consistent. A binding energy is the total energy with one core electron taken from one atom, less the ground state's, with the atoms held. The valence electrons relax about the hole. The hole is spherical and has no spin, and the other core electrons are frozen, so there are no multiplets, spin–orbit splittings, satellites or widths. The structures were relaxed beforehand in our DFT code's r²SCAN. The runs have the one k-point (¼, ¼, 0), 0.2 eV of Gaussian smearing and no spin. The electron goes to the Fermi level, so the cell stays neutral. The hole's periodic images are removed by this study's own model of a Gaussian charge between grounded plates, with the oxide's calculated optical permittivity. The metal's electrons screen the hole, partly on its own atom, whose gain is counted in the bands within about 1 eV of the Fermi level. Holes are made only in the metal and within about 5.5 Å of it, since in so small a cell a further one and its images can pull the oxide's conduction band down to the Fermi level. Each binding energy is calculated as a difference from the same line in a gas, and put on an absolute scale by the measured Al 2p at 79.33 eV in Al(C₅H₇O₂)₃ (as given in Schaaf, Lawrence Berkeley Laboratory preprint LBL-4176, 1975, on an old scale that is probably about 0.2 eV low). A shift uses no measured value. Against measurements, this study's HSE06 values (r²SCAN's at metals) were off on average by 0.32 eV (28.4%) in 55 shifts of atoms at interfaces or defects (with the right sign in 50 of the 51 of 0.3 eV or more), 0.33 eV (12.1%) in 16 shifts between layers (with the right sign in 16 of the 16 of 0.3 eV or more) and 0.42 eV (42% of a typical shift of 1 eV) in 38 lines counted from another element's or from a metal's Fermi level. Our marks are 25% with nine right signs in ten for each of the first two groups, and 0.5 eV for the third. By those, the first misses. Without GeO₂'s values, whose miss led us to change Ge's PAW file, the first group was 0.29 eV (26.6%) off, and the first misses. 49 more measured values have no calculated one. A measured peak's assignment to a bonding is itself often inferred, and some were measured on another shell, as Ga's and Ge's 3d. As a test of the frozen core, HSE06's shifts between gas molecules were set against all-electron ΔSCF in PySCF: Al 2p was, on average over 2 shifts, 0.15 eV (12%) off. Each value is one atom's, in one small model, and atoms of one bonding differ by a few tenths of an eV in a glass. The core is frozen but for the hole."], "members": [{"member": "Al7 in a stack of amorphous HfO₂ between Ti₃AlC(001) electrodes, in the electrode's outer plane at interface 2", "r²SCAN": 0.73, "LAK": 0.71, "PBEsol": 0.69}, {"member": "Al91 in a stack of monoclinic HfO₂(001) between Ti₃AlC(001) electrodes, in the electrode's outer plane at interface 1", "r²SCAN": 0.73, "LAK": 0.7, "PBEsol": 0.69}], "agreement": {"margin": 0.1, "all methods": {"on_each_member's_sign": {"agree": 2, "disagree": 0}, "on_each_pair's_order": {"agree": 0, "disagree": 0, "too_close_to_tell": 1}}, "LAK against r²SCAN": {"on_each_member's_sign": {"agree": 2, "disagree": 0}, "on_each_pair's_order": {"agree": 0, "disagree": 0, "too_close_to_tell": 1}, "mean_difference": -0.025, "mean_absolute_difference_as_percent_of_the_mean_size": 3.4, "mean_absolute_difference_in_changes_between_members_as_percent_of_their_mean_size": null}, "PBEsol against r²SCAN": {"on_each_member's_sign": {"agree": 2, "disagree": 0}, "on_each_pair's_order": {"agree": 0, "disagree": 0, "too_close_to_tell": 1}, "mean_difference": -0.04, "mean_absolute_difference_as_percent_of_the_mean_size": 5.5, "mean_absolute_difference_in_changes_between_members_as_percent_of_their_mean_size": null}}}]}